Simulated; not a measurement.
{"formula": "Sc3Co2Ru", "space_group": "P4/mmm", "property": "altermagnetism and spin splitting", "method": {"name": "r²SCAN", "program": "dft", "known_error": "Its classing of a given order agreed with a second analysis for all 137 antiferromagnets in our tests, so it is as sure as the calculated order and structure."}, "notes": ["In the calculated order, spins are opposed in all of the Co–Co pairs at 3.04 Å and in none at 3.18 Å. The real crystal's pattern can be another.", "The remaining notes are on the crystal's structure and ground state.", "r²SCAN puts the magnetic metals Cr, Fe and Co too low in energy beside many of their compounds, so one that has been made can seem unstable, most of all where that element is among its competing phases.", "r²SCAN can give a metal moments that are too large, or that the real one lacks, and can choose the wrong order."], "values": {"is_altermagnet": false, "largest_spin_moment_within_a_sphere_μB": 1.21}, "structure": {"cell": {"a": 3.182, "c": 9.357}, "sites": [["Sc", "1a", 0, 0, 0], ["Sc", "2g", 0, 0, 0.3315], ["Co", "2h", 0.5, 0.5, 0.1625], ["Ru", "1d", 0.5, 0.5, 0.5]], "relaxed_in": "r²SCAN", "starting_structure": "a calculated one from the Alexandria database"}, "ground_state": {"method": "r²SCAN", "program": "dft", "energy_above_hull_meV_per_atom": 9, "magnetic_order": "antiferromagnetic"}, "notes_on_the_results": {"notes": ["It isn't an altermagnet, since a translation takes one spin's atoms to the other's, which makes the two spins' bands the same at every k-point. None of the orders that were searched is one."]}}